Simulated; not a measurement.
{"formula": "Ti5Pd5Pt2", "space_group": "C2/m", "property": "orbital make-up of the electronic states", "method": {"name": "r²SCAN, with Löwdin's projections of the states", "program": "our DFT code", "known_error": "In our tests on 61 crystals, our DFT code and VASP agreed within 0.05 eV on a centre and 1 point on a share nine times in ten, but another choice of orbitals often changes a share by 10 to 60% of itself, and typically moves a centre by 0.1 eV, or by 0.3 for an early metal's d and 0.7 for a metal's p."}, "notes": ["Our DFT code projects the states on free atoms' orbitals, made orthogonal by Löwdin's method, and our own script averages over energy, so counts and shares are approximate.", "A shell's centre is the mean energy of the middle 80% of its filled states, over all its element's atoms, and its marks are the means around their 10% and 90% points. Its count includes its share of the bonds, so a formally empty shell has one too.", "Energies are from the Fermi level, and states are counted down to −12 eV, or −17 for Ti 3d. A shell may have gaps between its marks, so its centre is a mean and needn't be a level. Weight in a distant band can pull a mark far out, and the centre too.", "Densities of states are of both spins, and are converged to about 5%, except beside narrow peaks and in dips. Those at the Fermi level are averaged over about 0.1 eV, so beside a steep edge they take in its tail.", "The rest of the states lies in shells that aren't named, such as most elements' outer s, or in no orbital, as between the atoms. Most metals' empty p shells aren't projected on, so their neighbours' counts and shares take in part of that weight.", "These states are calculated without spin–orbit coupling, which would split Pt 5d."], "structure": {"cell": {"a": 12.03, "b": 3.748, "c": 8.999, "beta": 114.44}, "sites": [["Ti", "2a", 0, 0, 0], ["Ti", "4i", 0.154, 0, 0.4843], ["Ti", "4i", 0.258, 0, 0.2359], ["Pd", "2d", 0, 0.5, 0.5], ["Pd", "4i", 0.3435, 0, 0.0016], ["Pd", "4i", 0.4068, 0, 0.7426], ["Pt", "4i", 0.0856, 0, 0.745]], "relaxed_in": "r²SCAN", "starting_structure": "a calculated one from the Alexandria database"}, "values": {"filled_shells": {"Ti 3d": {"electrons_per_atom": 2.8, "centre_eV": -2.0, "lower_mark_eV": -5.0, "upper_mark_eV": -0.2}, "Pd 4d": {"electrons_per_atom": 9.2, "centre_eV": -3.71, "lower_mark_eV": -5.3, "upper_mark_eV": -1.9}, "Pt 5d": {"electrons_per_atom": 8.9, "centre_eV": -3.79, "lower_mark_eV": -5.4, "upper_mark_eV": -1.8}}, "states_at_the_fermi_level_per_eV_per_atom": 0.76, "mean_states_per_eV_per_atom_in_ranges_from_the_fermi_level": {"−1.5 to 0 eV": 0.7, "−0.3 to 0 eV": 0.77, "0 to 0.3 eV": 0.83, "0 to 1.5 eV": 1.0}, "shares_at_the_fermi_level_percent": {"Ti 3d": 67, "Pd 4d": 12, "Pt 5d": 5, "the rest": 15}, "states_at_the_fermi_level_per_eV_per_atom_of_its_element": {"Ti 3d": 1.24, "Pd 4d": 0.23, "Pt 5d": 0.22}}, "ground_state": {"method": "r²SCAN", "program": "our DFT code", "energy_above_hull_meV_per_atom": 100, "magnetic_order": "none"}, "notes_on_the_results": {"notes": ["Within 1.5 eV of the Fermi level the density of states, per eV and atom and averaged over about 0.1 eV, is highest (1.20) at +1.00 eV. Within 1.5 eV of the Fermi level it is lowest (0.46) at −0.90 eV."]}, "run_times": {"this_property": ["Our DFT code, r²SCAN single point with density of states (12 atoms, 10×10×10 k-mesh, 19×19×19 k-mesh for the density of states): 9.2 min on 16 vCPUs (Intel Xeon)."]}}